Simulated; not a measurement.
{"formula": "Na2AgPaBr8", "space_group": "P2/m", "property": "effective masses", "method": {"name": "r²SCAN+rVV10 without spin–orbit coupling or phonons, as the bare bands' conductivity masses, averaged over each edge's carriers at 300 K", "program": "The DFT code and BoltzTraP2 26.3.1"}, "notes": ["A carrier's mass is the harmonic mean over directions.", "The distance to the next band is the least at one k-point, among the states within 0.1 eV of the edge.", "A density-of-states mass gives the effective density of states at 300 K, and can lie under the conductivity mass where a band isn't parabolic.", "Values are capped at 50 mₑ. A heavier mass is only rough, and the interpolation's noise can make it far too light.", "In reality an actinide's 5f bands are much changed by spin–orbit coupling and by correlation, which are left out, so the figures for any edge that is made of them are only a rough guide.", "Coordinates of k are in the reciprocal axes of the conventional cell.", "The remaining notes are on the crystal's structure and ground state.", "Few compounds of Pa have been made, so a missing competing phase is likelier than usual.", "Where empty 5f levels set the gap, that in r²SCAN+rVV10 can be far narrower than a hybrid functional's, and we haven't tested it against measurement.", "With spin–orbit coupling a gap in r²SCAN+rVV10 is usually too narrow, so it needn't be nearer the real one than the gap without."], "caution": "Some of these results are doubtful; see the notes after them.", "values": {"electron_mass_mₑ": "over 50", "electron_masses_by_direction_mₑ": {"at 3° from a": "over 50", "along b": "over 50", "at 3° from the normal to the ab plane": "over 50"}, "electron_density_of_states_mass_mₑ": 27, "effective_density_of_conduction_states_at_300_K_per_cm3": 3.5e+21, "conduction_bottom_at": "zone-boundary point k = (0.5, 0, −0.5)", "distance_to_the_next_conduction_band_eV": 0.15, "hole_mass_mₑ": 1.6, "hole_masses_by_direction_mₑ": {"along [101]": 0.96, "along b": 1.3, "at 4° from [10−1]": "over 50"}, "hole_density_of_states_mass_mₑ": 3.3, "effective_density_of_valence_states_at_300_K_per_cm3": 1.5e+20, "valence_top_at": "zone-boundary point k = (0.5, 0.5, 0)", "distance_to_the_next_valence_band_eV": 0.34}, "structure": {"cell": {"a": 6.398, "b": 8.836, "c": 6.783, "beta": 94.01}, "sites": [["Na", "2i", 0, 0.225, 0], ["Ag", "1g", 0.5, 0, 0.5], ["Pa", "1h", 0.5, 0.5, 0.5], ["Br", "2m", 0.2509, 0, 0.1884], ["Br", "2n", 0.2438, 0.5, 0.1609], ["Br", "4o", 0.2635, 0.282, 0.6532]], "relaxed_in": "r²SCAN+rVV10", "starting_structure": "a calculated one from the Alexandria database"}, "ground_state": {"method": "r²SCAN+rVV10", "program": "dft", "energy_above_hull_meV_per_atom": 56, "magnetic_order": "none"}, "notes_on_the_results": {"notes": ["The conduction band comes within 0.02 eV of its bottom at the zone-boundary point k = (0.5, 0.5, 0) too.", "Electrons, whose edge lies at the zone-boundary point k = (0.5, 0, −0.5): 300 mₑ at 3° from a, 1200 along b and 1800 at 3° from the normal to the ab plane, with a harmonic mean of 630. Their band comes within 0.02 eV of that edge at the zone-boundary point k = (0.5, 0.5, 0), where the gap counts as direct. Their density-of-states mass, with all bands and valleys, is 26.9 mₑ. At the edge's own wavevector, the next band lies 0.26 eV higher. Among the states within 0.1 eV of the edge, that vertical distance falls to about 0.15 eV.", "Holes, whose edge lies at the zone-boundary point k = (0.5, 0.5, 0): 0.96 mₑ along [101], 1.27 along b and 60 at 4° from [10−1], with a harmonic mean of 1.63. Their density-of-states mass, with all bands and valleys, is 3.28 mₑ. At the edge's own wavevector, the next band lies 0.76 eV lower. Among the states within 0.1 eV of the edge, that vertical distance falls to about 0.34 eV.", "With spin–orbit coupling the conduction bottom is at Γ, so the electrons' masses may differ from these.", "The gap of these bands, 0.83 eV, is well under HSE06's with spin–orbit coupling, 1.81, so their edges may be other states than the real ones, or have other shapes."], "on_the_method": {"known_error": "We have no test on bands as narrow as its electrons', whose masses depend strongly on the functional, and whose real carriers often hop as small polarons."}}, "run_times": {"this_property": ["r²SCAN+rVV10 single point with band energies, 5 runs (12 atoms, 60 k-points): from 11 s (bands at 48 k-points) to 28 s (bands at 320 k-points) on 16 vCPUs (Intel Xeon), summing to 88 s.", "BoltzTraP2, band interpolation and Boltzmann transport (12 atoms, 6 bands, 548 irreducible k-points): 5 s on 4 vCPUs (Intel Xeon).", "Together these used 24 vCPU-minutes."]}}